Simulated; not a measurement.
{"formula": "Ti2VCoIr2Al2", "space_group": "P-4m2", "property": "relaxed structure and formation energy", "method": {"name": "r²SCAN", "program": "dft", "known_error": "On magnetic metals in our tests, it missed measured formation enthalpies by 0.08 eV per atom and volumes by 2% on average. Its competing phases and elements may have used any of our builds. Put on one zero, their energies agreed within 0.13 meV per atom in nine of ten, but about one magnetic run in fifty ended in another state."}, "notes": ["A learned potential took the relaxation's first steps, and DFT finished it. No distortion of lower symmetry was looked for, except any that an order of spins or orbitals brings, so the crystal may be unstable against one.", "The values with spin–orbit coupling rest on a further run, with no atom moved and the spins started along c. All the others leave it out.", "The hull is built from a list of measured and predicted phases of these elements, in the same method. Most of those were relaxed by a learned potential and then loosely by DFT, which in a few left the potential's cell as it was.", "In our tests the cohesive energies of 22 transition metals missed by 0.4 eV per atom on average, and a compound carries its elements' errors in proportion.", "The states at the Fermi level are averaged over about 0.1 eV.", "A label such as Ir1 counts that element's sites, in the structure's order.", "Our list of phases has no other structure of this formula, so none was compared.", "r²SCAN puts the magnetic metals Cr, Fe and Co too low in energy beside many of their compounds, so one that has been made can seem unstable, most of all where that element is among its competing phases. In our tests, the formation energies of CoSb, Co₂P, Zr₂Co, HfCo₂, FeGe, FeSi and Cr₃Si lay about 0.1 to 0.2 eV per atom above measured ones, but those of Pt's alloys with Cr or Fe (CrPt₃, FePt, FePt₃ and Fe₃Pt) lay about as far below.", "r²SCAN can give a metal moments that are too large, or that the real one lacks, and can choose the wrong order."], "structure": {"cell": {"a": 4.292, "c": 6.086}, "sites": [["Ti", "2g", 0, 0.5, 0.2542], ["V", "1a", 0, 0, 0], ["Co", "1c", 0.5, 0.5, 0.5], ["Ir", "1b", 0.5, 0.5, 0], ["Ir", "1d", 0, 0, 0.5], ["Al", "2g", 0, 0.5, 0.7407]], "relaxed_in": "r²SCAN", "before_relaxation": {"source": "a calculated one from the Open Quantum Materials Database", "space_group": "P-4m2", "cell": {"a": 4.296, "c": 6.089}, "sites": [["Ti", "2g", 0, 0.5, 0.2543], ["V", "1a", 0, 0, 0], ["Co", "1c", 0.5, 0.5, 0.5], ["Ir", "1b", 0.5, 0.5, 0], ["Ir", "1d", 0, 0, 0.5], ["Al", "2g", 0, 0.5, 0.7422]]}}, "values": {"formation_energy_eV_per_atom": -0.877, "energy_above_hull_meV_per_atom": 0, "cohesive_energy_eV_per_atom": 5.9, "band_gap_eV": 0.0, "states_at_fermi_level_per_eV_per_atom": 0.15, "unenhanced_sommerfeld_coefficient_mJ_per_K2_per_mol_of_atoms": 0.34, "density_g_per_cm3": 9.54, "volume_Å3_per_atom": 14.02, "magnetic_order": "ferromagnetic", "kind_of_order_is_decided_in_this_method": true, "net_moment_μB_per_formula_unit": 4.0, "formation_energy_with_spin_orbit_eV_per_atom": -0.872, "band_gap_with_spin_orbit_eV": 0.0, "states_at_fermi_level_with_spin_orbit_per_eV_per_atom": 0.15, "dimensions_of_bonding": 3, "is_polar": false, "nearest_neighbours_Å": {"Co–Al": 2.6, "Ir–Al": 2.6, "Ti–Co": 2.62, "Ti–Ir": 2.62, "Ti–V": 2.65}, "neighbours": {"Ti": "2 Co at 2.62 Å, 4 Ir (2 at 2.62 and 2 at 2.65 Å), 2 V at 2.65 Å and 6 Al (1 at 2.96, 4 at 3.04 and 1 at 3.13 Å)", "V": "4 Ti at 2.65 Å, 4 Al at 2.66 Å and 6 Ir at 3.04 Å", "Co": "4 Al at 2.60 Å, 4 Ti at 2.62 Å and 6 Ir at 3.04 Å", "Ir1": "4 Ti at 2.65 Å, 4 Al at 2.66 Å, 4 V at 3.04 Å and 2 Co at 3.04 Å", "Ir2": "4 Al at 2.60 Å, 4 Ti at 2.62 Å, 4 Co at 3.04 Å and 2 V at 3.04 Å", "Al": "2 Co at 2.60 Å, 4 Ir (2 at 2.60 and 2 at 2.66 Å), 2 V at 2.66 Å and 6 Ti (1 at 2.96, 4 at 3.04 and 1 at 3.13 Å)"}, "lowest_mixture_of_other_formulas": [{"formula": "TiCoIrAl", "space_group": "F-43m", "share_of_atoms": 0.488, "formation_energy_eV_per_atom": -0.901, "structure_is_from": "Alexandria"}, {"formula": "Ti13Ir8Al9", "space_group": "R3m", "share_of_atoms": 0.216, "formation_energy_eV_per_atom": -0.921, "structure_is_by_analogy": true}, {"formula": "V3Ir", "space_group": "Pm-3n", "share_of_atoms": 0.167, "formation_energy_eV_per_atom": -0.563, "structure_is_from": "the Materials Project"}, {"formula": "Ti8Ir7Al15", "space_group": "Imm2", "share_of_atoms": 0.123, "formation_energy_eV_per_atom": -0.896, "structure_is_by_analogy": true}, {"formula": "Co2TiAl", "space_group": "Fm-3m", "share_of_atoms": 0.006, "formation_energy_eV_per_atom": -0.604, "structure_is_from": "the Materials Project"}], "energy_above_that_mixture_meV_per_atom": -31}, "notes_on_the_results": {"notes": ["The formation energy is relative to ω-Ti (lower in r²SCAN than its usual form), bcc V, ferromagnetic fcc Co (lower in r²SCAN than its usual form), fcc Ir and fcc Al.", "Its electrons could fill whole bands, but these overlap the next by at least 1.17 eV."]}, "run_times": {"relaxation_and_ground_state": ["The learned potential PET-OMat, first guess at the structure, which DFT may not use (8 atoms): 14 s on 4 vCPUs (AMD EPYC).", "r²SCAN single point, 9 runs: from 10 s (8 atoms, 256 k-points, light settings) to 41 s (16 atoms, 128 k-points, spin-polarised, light settings) on 4 vCPUs (AMD EPYC), summing to 3.9 min.", "r²SCAN single point, 7 runs (spin-polarised): from 17 s (16 atoms, 128 k-points, light settings) to 61 s (32 atoms, 216 k-points) on 16 vCPUs (AMD EPYC), summing to 3.1 min.", "r²SCAN relaxation, 3 runs (spin-polarised, 5 steps): from 12 s (8 atoms, 360 k-points) to 66 s (32 atoms, 100 k-points) on 16 vCPUs (AMD EPYC), summing to 1.8 min.", "r²SCAN single point with band energies (8 atoms, 864 k-points, bands at 193 k-points, spin-polarised): 17 s on 16 vCPUs (AMD EPYC).", "r²SCAN single point with band energies, 2 runs (8 atoms, 864 k-points, spin-polarised): 36 s (bands at 24 k-points) and 38 s (bands at 17 k-points) on 4 vCPUs (AMD EPYC).", "r²SCAN single point with density of states (8 atoms, 245 k-points, 1,960-point k-mesh for the density of states, spin-polarised): 9 s on 16 vCPUs (AMD EPYC).", "r²SCAN+SOC single point with density of states (8 atoms, 245 k-points, 1,960-point k-mesh for the density of states): 31 s on 16 vCPUs (AMD EPYC).", "Together these used 1.9 vCPU-hours."]}}